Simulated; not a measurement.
{"formula": "Na3PSe4", "space_group": "I-43m", "property": "second-order optical susceptibility", "method": {"name": "r²SCAN perturbation theory to third order, for the electrons at low frequency with the ions held", "program": "The DFT code, with our own scripts for the figures over directions", "known_error": "In our tests on 17 crystals with gaps over 1.5 eV in r²SCAN, a main entry was typically 15% from the one measured with infrared light and at worst 3 times it, in NaNO₂, and small entries were far rougher."}, "notes": ["The response has local fields but no excitons, and keeps r²SCAN's own gap, which is about 1.5 eV on its k-mesh, though a mesh can miss the band edges.", "d is half of χ⁽²⁾, in Voigt's notation with x, y and z along a, b and c. Symmetry, and Kleinman's at low frequency, gives the entries that aren't listed, and all change sign in the inverted crystal.", "A powder's d is Kurtz and Perry's root mean square over orientations, which ignores phase matching. The largest d is a size, without its sign.", "A direction in square brackets is a lattice vector's.", "The remaining notes are on the crystal's structure and ground state.", "The gap in r²SCAN is typically 20 to 30% too narrow, by our tests."], "values": {"powder_d_pm_per_V": 17.7, "largest_d_with_pump_and_harmonic_polarised_alike_pm_per_V": 24.2, "light_polarised_for_that_d": "along [111]", "d_pm_per_V": {"d14": 21.0}, "refractive_index": 2.17, "miller_ratio_pm_per_V": 0.348}, "structure": {"cell": {"a": 7.306}, "sites": [["Na", "6b", 0, 0.5, 0.5], ["P", "2a", 0, 0, 0], ["Se", "8c", 0.1758, 0.1758, 0.1758]], "relaxed_in": "r²SCAN", "starting_structure": "a calculated one from the Materials Project"}, "ground_state": {"method": "r²SCAN", "program": "dft", "energy_above_hull_meV_per_atom": 0, "magnetic_order": "none"}, "notes_on_the_results": {"notes": ["Miller's ratio is the powder's d over the cube of the mean linear susceptibility. The run bounds its own numerical error at 0.06 pm/V in an entry of d."]}, "run_times": {"this_property": ["r²SCAN DFPT Raman tensors and χ⁽²⁾ with their ground state (8 atoms, 4×4×4 k-mesh, 6×6×6 k-mesh for the density and further k-points of its own for the field's response): 36 s on 16 vCPUs (AMD EPYC)."]}}